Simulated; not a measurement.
{"formula": "BaCu2GeS4", "space_group": "I222", "property": "orbital make-up of the electronic states", "method": {"name": "r²SCAN, with Löwdin's projections of the states", "program": "our DFT code", "known_error": "In our tests on 61 crystals, our DFT code and VASP agreed within 0.05 eV on a centre and 1 point on a share nine times in ten, but another choice of orbitals often changes a share by 10 to 60% of itself, and typically moves a centre by 0.1 eV, or by 0.3 for an early metal's d and 0.7 for a metal's p."}, "notes": ["Our DFT code projects the states on free atoms' orbitals, made orthogonal by Löwdin's method, and our own script averages over energy, so counts and shares are approximate.", "A shell's centre is the mean energy of the middle 80% of its filled states, over all its element's atoms, and its marks are the means around their 10% and 90% points. Its count includes its share of the bonds, so a formally empty shell has one too.", "Energies are from the valence-band top, and states are counted down to −12 eV, or −17 for Ba 5p, Ge 4s, Ge 4p and S 3p. A shell may have gaps between its marks, so its centre is a mean and needn't be a level. Weight in a distant band can pull a mark far out, and the centre too.", "The shares of the highest filled and the lowest empty state are means over any states that are degenerate with them. Those within 0.3 eV can differ, since a flatter band nearby can outweigh that state.", "The rest of the states lies in shells that aren't named, such as most elements' outer s, or in no orbital, as between the atoms. Most metals' empty p shells aren't projected on, so their neighbours' counts and shares take in part of that weight.", "The empty d shell of Ba is projected on for the shares, and not for the counts.", "The d shell of Ba is wide enough to take in part of the neighbours' states, so its weight in the filled states can be too high.", "These states are calculated without spin–orbit coupling, which would split Ba 5p.", "The remaining notes are on the crystal's structure and ground state.", "r²SCAN puts Cu's and Ag's filled d levels too high, so such a compound's gap is typically 0.6 to 1.1 eV too narrow, and can close."], "values": {"filled_shells": {"Ba 5p": {"electrons_per_atom": 6.0, "centre_eV": -13.37, "lower_mark_eV": -14.1, "upper_mark_eV": -12.9}, "Cu 3d": {"electrons_per_atom": 9.8, "centre_eV": -2.09, "lower_mark_eV": -3.7, "upper_mark_eV": -1.3}, "Ge 4s": {"electrons_per_atom": 1.2, "centre_eV": -11.07, "lower_mark_eV": -15.3, "upper_mark_eV": -7.2}, "Ge 4p": {"electrons_per_atom": 2.2, "centre_eV": null, "lower_mark_eV": null, "upper_mark_eV": -3.6}, "S 3p": {"electrons_per_atom": 4.9, "centre_eV": -3.76, "lower_mark_eV": -6.3, "upper_mark_eV": -1.6}}, "shares_within_0.3_eV_of_the_valence_band_top_percent": {"Cu 3d": 49, "S 3p": 38, "Ge 4p": 1, "Ba 5d": 1, "the rest": 12}, "shares_within_0.3_eV_of_the_conduction_band_bottom_percent": {"S 3p": 32, "Ge 4s": 26, "Ba 5d": 25, "Cu 3d": 4, "the rest": 12}, "shares_of_the_highest_filled_state_percent": {"Cu 3d": 48, "S 3p": 41, "the rest": 11}, "shares_of_the_lowest_empty_state_percent": {"S 3p": 29, "Ba 5d": 28, "Ge 4s": 27, "Cu 3d": 5, "the rest": 12}}, "structure": {"cell": {"a": 6.201, "b": 7.338, "c": 8.093}, "sites": [["Ba", "2a", 0, 0, 0], ["Cu", "4j", 0, 0.5, 0.163], ["Ge", "2c", 0, 0, 0.5], ["S", "8k", 0.2118, 0.1702, 0.6618]], "relaxed_in": "r²SCAN", "starting_structure": "a calculated one from the Alexandria database"}, "ground_state": {"method": "r²SCAN", "program": "our DFT code", "energy_above_hull_meV_per_atom": 38, "magnetic_order": "none"}, "notes_on_the_results": {"notes": ["Part of Ge 4p lies far down, among the s bands, which pull its lower mark down to −14.0 eV, and can pull its centre too, which comes out at −7.61 eV, so neither is given as a value.", "The highest energy at which Ba 5p holds most of the states is −12.68 eV, and the next band begins 3.85 eV above that.", "The remaining notes are on the crystal's structure and ground state.", "The crystal lies 38 meV per atom above another structure of this formula, one from the Materials Project in space group P3_121."]}, "run_times": {"this_property": ["Our DFT code, r²SCAN single point with density of states, 2 runs (8 atoms, 6×6×6 k-mesh, 11×11×11 k-mesh for the density of states): 29 to 33 s each on 16 vCPUs (Intel Xeon).", "Of these, the runs added for the analysis of the shells (methods run: r²SCAN) used 8.8 vCPU-minutes.", "Of these, the runs added for the analysis of the band edges (methods run: r²SCAN) used 7.7 vCPU-minutes.", "A calculation may also rest on runs that weren't added for it."]}}